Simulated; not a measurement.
{"title": "Hf dissolved in Ti₂N", "series": ["Guests in Ti₂N, on the Ti site", "Hf in conducting nitrides, on a metal's site"], "method": "Plane-wave PAW DFT in our DFT code, in a neutral periodic cell of the ideal crystal, of fixed size, at 0 K, with no zero-point energy or spin–orbit coupling. The learned potential PET-MAD-S 1.6 proposed starting structures, and gives none of the values. r²SCAN relaxed them with quicker settings: a 2×2×2 k-mesh, a smearing of 0.2 eV, coarser grids, larger cores for a host's late metals, and plane waves that fade out around 390 eV. r²SCAN's energies are single points at those structures, on a 6×6×6 mesh (interpolated from a coarser one) with that cutoff at 510 eV and a search for lower electronic and magnetic states, and are extrapolated from a smearing of 0.1 eV to none. PBEsol, RPBE and optB86b-vdW gave single points on the coarse mesh, with spin only where r²SCAN has moments and with those structures stretched to each one's own lattice, and take r²SCAN's correction for the mesh.", "definitions": "A solution energy is that of putting one guest atom in the crystal, and is positive where that costs energy. The guest comes from hexagonal close-packed Hf. A removed host atom goes to a reservoir at either of two limits. Each is where the host meets that pure element (hexagonal close-packed Ti; N₂ gas) or, if that comes first, where the other element's vacancies cost nothing. Each method has its own limits, which are named as in r²SCAN. These are outer bounds, which ignore antisites, the host's other compounds and any that the guest would form. A relaxation volume is by how much the defect would swell the crystal at a fixed shape (which the bulk modulus also assumes), from the cell's pressure. The strain energy is roughly what that swelling would take off the solution energy, and hasn't been taken off. A route's highest saddle includes the making of any vacancy, and so is its activation energy in equilibrium, along its easiest direction. Routes and sites that aren't listed aren't compared, and may be lower.", "known_errors": "These solution energies haven't been checked against measurements. In compounds, activation energies were on average 51% off the measured ones, and 9 of 10 were too high. That misses our mark for the values. In tests, a final mesh 1.6 times as dense moved 9 solution energies by 0.03 eV on average (0.9% of their size, and 0.06 eV at most). Cells of twice the size moved 15 solution energies by 0.05 eV on average (1.4% of their size, and 0.19 eV at most). VASP in our DFT code's place moved 9 solution energies by 0.01 eV on average (0.3% of their size, and 0.03 eV at most).", "host": {"name": "Ti₂N", "structure": "anti-rutile", "space_group": "P4_2/mnm (136)", "r²SCAN lattice constants, Å": [4.935, 4.935, 3.023], "r²SCAN bulk modulus, GPa": 217, "supercell": "96 sites, at least 11.57 Å from their images", "formation energy, eV per atom": {"r²SCAN": -1.47, "PBEsol": -1.47, "RPBE": -1.18, "optB86b-vdW": -1.45}, "r²SCAN chemical potentials, in eV from the pure elements'": {"Ti-rich": {"Ti": 0.0, "N": -4.4}, "N-rich": {"Ti": -2.2, "N": 0.0}}}, "sites": {"on the Ti site": {"solution energy, eV": {"against pure Ti": {"r²SCAN": 0.48, "PBEsol": 0.49, "RPBE": 0.46, "optB86b-vdW": 0.47}, "Ti-rich": {"r²SCAN": 0.48, "PBEsol": 0.49, "RPBE": 0.46, "optB86b-vdW": 0.47}, "N-rich": {"r²SCAN": -1.73, "PBEsol": -1.72, "RPBE": -1.32, "optB86b-vdW": -1.71}}, "agreement": "r²SCAN, PBEsol, RPBE and optB86b-vdW put its value against pure Ti from 0.46 to 0.49 eV, a spread of 6% of r²SCAN's value.", "in r²SCAN": {"guest's nearest atoms' distances, Å": {"N": [2.14, 2.15, 2.15]}, "guest's moment, μB": 0.0, "relaxation volume, Å³": 4.9, "those distances in the perfect crystal, Å": {"N": [2.07, 2.07, 2.07]}, "guest's distance from the site, Å": 0.03, "largest move of a host atom, Å": 0.1, "strain energy of the fixed cell, eV": 0.01, "atoms around the guest (x y z from it, Å)": "N -1.51 -1.51 0.00; N 1.06 1.06 1.55; N 1.06 1.06 -1.55; Ti 2.05 2.05 0.00; Ti -2.48 -0.47 1.53; Ti -2.48 -0.47 -1.53; Ti -0.47 -2.48 -1.53; Ti -0.47 -2.48 1.53; Ti -0.42 2.52 1.52; Ti 2.52 -0.42 -1.52; Ti -0.42 2.52 -1.52; Ti 2.52 -0.42 1.52; Ti 0.02 0.02 3.04; Ti 0.02 0.02 -3.04"}}}, "compared": {"Ti-rich": {"each route's highest saddle over the guest on its lowest site, eV": {"by Ti vacancies": {"r²SCAN": 6.14, "PBEsol": 6.33, "RPBE": 5.58, "optB86b-vdW": 6.08}}}, "N-rich": {"each route's highest saddle over the guest on its lowest site, eV": {"by Ti vacancies": {"r²SCAN": 3.94, "PBEsol": 4.12, "RPBE": 3.8, "optB86b-vdW": 3.91}}}}, "run_times": ["r²SCAN relaxation of the perfect supercell, in our DFT code (96 atoms): 59 s on 16 vCPUs (AMD EPYC).", "r²SCAN single points at the full cutoff, on the fine mesh with a search for lower electronic states, and on the coarse mesh, in our DFT code (96 atoms): 1,086 s on 16 vCPUs (Intel Xeon).", "single points in PBEsol, RPBE, optB86b-vdW, in our DFT code (96 atoms): 85 s on 8 vCPUs (AMD EPYC).", "relaxations of a reference crystal or molecule in each functional, in our DFT code, 8 runs (2 to 6 atoms): 7 to 43 s each on 8 vCPUs (AMD EPYC).", "a search for single sites' forms with the learned potential PET-MAD-S 1.6, which only proposes structures (96 atoms): 115 s on 4 vCPUs (AMD EPYC).", "r²SCAN relaxations of one site, in our DFT code (96 atoms): 47 s on 8 vCPUs (AMD EPYC).", "r²SCAN single points at the full cutoff, on the fine mesh with a search for lower electronic states, and on the coarse mesh, in our DFT code (96 atoms): 29 s on one H100.", "single points in PBEsol, RPBE, optB86b-vdW, in our DFT code (96 atoms): 10 s on one H100."]}